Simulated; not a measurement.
{"formula": "WRu3Ga2", "space_group": "P4/mmm", "property": "orbital make-up of the electronic states", "method": {"name": "r²SCAN, with Löwdin's projections of the states", "program": "our DFT code", "known_error": "In our tests on 61 crystals, our DFT code and VASP agreed within 0.05 eV on a centre and 1 point on a share nine times in ten, but another choice of orbitals often changes a share by 10 to 60% of itself, and typically moves a centre by 0.1 eV, or by 0.3 for an early metal's d and 0.7 for a metal's p."}, "notes": ["Our DFT code projects the states on free atoms' orbitals, made orthogonal by Löwdin's method, and our own script averages over energy, so counts and shares are approximate.", "A shell's centre is the mean energy of the middle 80% of its filled states, over all its element's atoms, and its marks are the means around their 10% and 90% points. Its count includes its share of the bonds, so a formally empty shell has one too.", "Energies are from the Fermi level, and states are counted down to −12 eV, or −17 for W 5d, Ga 4s and Ga 4p. A shell may have gaps between its marks, so its centre is a mean and needn't be a level. Weight in a distant band can pull a mark far out, and the centre too.", "Densities of states are of both spins, and are converged to about 5%, except beside narrow peaks and in dips. Those at the Fermi level are averaged over about 0.1 eV, so beside a steep edge they take in its tail.", "The rest of the states lies in shells that aren't named, such as most elements' outer s, or in no orbital, as between the atoms. Most metals' empty p shells aren't projected on, so their neighbours' counts and shares take in part of that weight.", "These states are calculated without spin–orbit coupling, which would split W 5d."], "structure": {"cell": {"a": 3.032, "c": 9.106}, "sites": [["W", "1a", 0, 0, 0], ["Ru", "1d", 0.5, 0.5, 0.5], ["Ru", "2h", 0.5, 0.5, 0.1703], ["Ga", "2g", 0, 0, 0.3432]], "relaxed_in": "r²SCAN", "starting_structure": "a calculated one from the Alexandria database"}, "values": {"filled_shells": {"W 5d": {"electrons_per_atom": 4.6, "centre_eV": -3.82, "lower_mark_eV": -5.9, "upper_mark_eV": -0.9}, "Ru 4d": {"electrons_per_atom": 7.4, "centre_eV": -2.82, "lower_mark_eV": -5.5, "upper_mark_eV": -0.8}, "Ga 4s": {"electrons_per_atom": 1.0, "centre_eV": -7.77, "lower_mark_eV": -9.9, "upper_mark_eV": -4.4}, "Ga 4p": {"electrons_per_atom": 2.1, "centre_eV": -4.24, "lower_mark_eV": -8.1, "upper_mark_eV": -1.4}}, "states_at_the_fermi_level_per_eV_per_atom": 0.59, "mean_states_per_eV_per_atom_in_ranges_from_the_fermi_level": {"−1.5 to 0 eV": 0.75, "−0.3 to 0 eV": 0.57, "0 to 0.3 eV": 0.5, "0 to 1.5 eV": 0.61}, "shares_at_the_fermi_level_percent": {"Ru 4d": 51, "W 5d": 39, "Ga 4p": 5, "Ga 4s": 1, "the rest": 4}, "states_at_the_fermi_level_per_eV_per_atom_of_its_element": {"W 5d": 1.37, "Ru 4d": 0.6, "Ga 4s": 0.014, "Ga 4p": 0.086}}, "ground_state": {"method": "r²SCAN", "program": "our DFT code", "energy_above_hull_meV_per_atom": 39, "magnetic_order": "none"}, "notes_on_the_results": {"notes": ["Within 1.5 eV of the Fermi level the density of states, per eV and atom and averaged over about 0.1 eV, is highest (1.33) at the lower end of that range. Within 1.5 eV of the Fermi level it is lowest (0.40) at +0.50 eV."]}, "run_times": {"this_property": ["Our DFT code, r²SCAN single point with density of states (6 atoms, 576 k-points, 3,872-point k-mesh for the density of states): 31 s on 4 vCPUs (AMD EPYC)."]}}